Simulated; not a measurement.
{"formula": "Ca6Bi2AsP", "space_group": "P2_1/c", "property": "point defect", "of": {"defect": "P vacancy"}, "method": {"name": "DD-RSH-CAM supercell at one k-point, with the atoms held where r²SCAN+rVV10 left them after a search in PBEsol, and corrected for its size", "program": "VASP 6.6.1, with our DFT code for the band gap and the permittivities, and pydefect 0.10.1 for the correction", "known_error": "Seven anion vacancies' levels were 0.2 eV from measured ones on average."}, "notes": ["Charges from +3 to −1 were calculated, in a supercell of 60 atoms whose images lie 10.9 Å apart. There, at one mean-value k-point, away from Γ, VASP relaxed eleven defect structures with PBEsol, and then, with r²SCAN+rVV10, the best at each charge that the defect held. A relaxation stops, often at its first step in the second functional, once it is predicted to gain under 4 meV more in the first or 8 meV in the second, and that gain is counted. One that runs out of steps may have up to 50 meV left. The size correction (after Kumagai and Oba) uses a static permittivity of 17 to 25 by axis.", "A shallow level's depth isn't the hybrid's own, since the model takes its mass and permittivity from the study in r²SCAN.", "The remaining notes are on the crystal's structure and ground state.", "Without spin–orbit coupling, the gap in r²SCAN+rVV10 of a compound of Pb, Bi or Po can be far wider than the real one, as it is in PbTe and Bi₂Te₃.", "With spin–orbit coupling a gap in r²SCAN+rVV10 is usually too narrow, so it needn't be nearer the real one than the gap without."], "caution": "Some of these results are doubtful; see the notes after them.", "values": {"host_band_gap_eV": 1.49, "stable_charges": [2, 1, 0], "transition_levels": [{"charges": "+2/+1", "above_valence_band_eV": 0.56, "below_conduction_band_eV": 0.93}, {"charges": "+1/0", "above_valence_band_eV": 1.49, "below_conduction_band_eV": 0.0, "kind": "shallow donor"}]}, "structure": {"cell": {"a": 7.514, "b": 7.875, "c": 13.065, "beta": 125.12}, "sites": [["Ca", "4e", 0.1447, 0.0444, 0.2525], ["Ca", "4e", 0.2504, 0.6944, 0.054], ["Ca", "4e", 0.3635, 0.1993, 0.0547], ["Bi", "4e", 0.2678, 0.0653, 0.7499], ["As", "2a", 0, 0, 0], ["P", "2d", 0.5, 0, 0.5]], "relaxed_in": "r²SCAN+rVV10", "starting_structure": "a calculated one from the Alexandria database"}, "ground_state": {"method": "r²SCAN+rVV10", "program": "our DFT code", "energy_above_hull_meV_per_atom": 6, "magnetic_order": "none"}, "notes_on_the_results": {"notes": ["VASP then ran DD-RSH-CAM on five of the defect's structures and on the perfect cell, with the atoms held. Those are the states that were stable in r²SCAN or might become so, and the hybrid hasn't tested any other charge. The valence-band top is the perfect cell's highest level, moved by r²SCAN's step from its k-point to the true top, and the gap of 1.5 eV is DD-RSH-CAM's by our DFT code. These values leave out spin–orbit coupling, which narrows the ground state's gap by 0.28 eV. DD-RSH-CAM's share of exact exchange falls from 100% at short range to 12% at long range, which is the inverse of the crystal's electronic permittivity, and is half way between at 0.4 Å.", "As the Fermi level rises through the gap, the defect's charge goes from +2 to +1, then 0. (+2/+1) lies 0.56 eV above the valence-band top and 0.93 eV below the conduction-band bottom. (+1/0) is shallow: no deeper state of its electron was found, and a hydrogen-like model with a calculated band mass of 0.26 free-electron masses binds it by under 0.01 eV. No negative state was found to be stable in the gap (though the crossing (+1/−1) lies only 0.28 eV inside the conduction band).", "Counting from the valence-band top, the study from r²SCAN+rVV10's energies, in HSE06's gap of 1.4 eV, has (+2/+1) at 0.54 eV; (+1/0) shallow, under 0.01 eV from the conduction-band bottom by a hydrogen-like model. That puts (+2/+1) 0.83 eV below HSE06's conduction-band bottom.", "At a charge of +2, with one unpaired electron, its 6 nearest Ca (at first 2.79 to 2.83 Å away) move about 0.05 Å outwards. At a charge of +1, its 6 nearest Ca (at first 2.79 to 2.83 Å away) move by under 0.05 Å on average.", "No search was made for a distortion that traps its electron on the host's atoms, and one so light is taken to stay free."]}, "run_times": {"this_property": ["Our DFT code, r²SCAN DFPT permittivity and Born charges with their ground state (20 atoms, 36 k-points, further k-points of its own for the field's response): 3.0 min on 16 vCPUs (AMD EPYC).", "Our DFT code, RPA@r²SCAN dielectric matrix at one q-point with its ground state (20 atoms, 1 k-point, 2,638 empty bands, 100 eV screening cutoff): 97 s on 16 vCPUs (Intel Xeon).", "Our DFT code, DD-RSH-CAM single point (20 atoms, 24 k-points): 5.5 min on 32 vCPUs (Intel Xeon).", "Our DFT code, r²SCAN single point (20 atoms, 18 k-points): 19 s on 4 vCPUs (AMD EPYC).", "Our DFT code, r²SCAN single point (20 atoms, 72 k-points): 20 s on 16 vCPUs (AMD EPYC).", "Our DFT code, r²SCAN single point with band energies (20 atoms, 18 k-points, bands at 53 k-points): 23 s on 16 vCPUs (AMD EPYC).", "Our DFT code, r²SCAN single point with band energies (20 atoms, 18 k-points, bands at 5 k-points): 26 s on 4 vCPUs (AMD EPYC).", "Our DFT code, HSE06 single point (20 atoms, 24 k-points): 3.4 min on 32 vCPUs (Intel Xeon).", "Our DFT code, r²SCAN single point with band energies (20 atoms, 36 k-points, bands at 4 k-points): 7 s on 16 vCPUs (AMD EPYC).", "Our DFT code, r²SCAN DFPT Γ-point phonons, permittivity and Born charges with their ground state (20 atoms, 36 k-points, further k-points of its own for the field's response): 4.8 min on 16 vCPUs (Intel Xeon).", "pydefect, finite-size charge corrections, 16 runs: 1 to 3 s each on 4 vCPUs, summing to 33 s.", "Its runs, timed or not, include those on the perfect crystal, and the semilocal search for the defect's structures."]}}